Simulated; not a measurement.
{"formula": "Pd5TlAs", "space_group": "P4/mmm", "property": "phonon spectrum", "method": {"name": "harmonic phonons by finite displacements in r²SCAN", "program": "The DFT code for the forces and phonopy 4.13 for the interpolation, with our own scripts for the force constants and sums", "known_error": "In our tests on crystals that r²SCAN makes metals without moments, the entropy at 298 K was typically 2% from the measured one and at worst 13% too low (13 crystals), the highest optical frequency at Γ, without any longitudinal shift, typically 4% and at worst 14% (14), and the zone's boundary wasn't tested."}, "notes": ["The force constants are from frozen waves at 8 distinct wavevectors, on a superlattice that is at least 11 Å across.", "The electrons are smeared by 0.15 eV, which weakens any anomaly that comes from the Fermi surface.", "The sums over the modes are given whether or not the crystal survives to each temperature, and leave out anharmonicity, thermal expansion and the electrons' part.", "The k-points can move a metal's low modes far: in our tests a denser mesh raised one by half in one metal, and made a large imaginary one real in another.", "An instability that the Fermi surface causes between the calculated wavevectors could be missed, as could a weak one to a uniform strain.", "The Debye temperature is that of a Debye spectrum with the same mean frequency, and can lie far from the usual one, which rests on the sound waves.", "The dispersion's lines are in the reciprocal axes of the conventional cell, and run from Γ up to the wave that doubles the primitive cell. A point with * is interpolated, which is least sure for the lowest branches, and can make a real mode imaginary.", "The vibrations are calculated without spin–orbit coupling, which can shift them with such heavy atoms."], "structure": {"cell": {"a": 4.03, "c": 7.114}, "sites": [["Pd", "1a", 0, 0, 0], ["Pd", "4i", 0, 0.5, 0.2928], ["Tl", "1c", 0.5, 0.5, 0], ["As", "1b", 0, 0, 0.5]], "relaxed_in": "r²SCAN", "starting_structure": "a calculated one from the Materials Project"}, "values": {"has_imaginary_modes": false, "highest_frequency_cm-1": 247, "optical_frequencies_at_gamma_cm-1": [78, 78, 81, 81, 99, 114, 126, 126, 142, 151, 151, 152, 152, 175, 175, 226, 226, 227], "frequencies_at_zone_boundary_cm-1": {"Z": [41, 41, 53, 53, 87, 92, 97, 97, 111, 113, 134, 134, 137, 137, 141, 171, 184, 184, 224, 224, 232], "A": [52, 56, 65, 65, 74, 95, 95, 99, 112, 114, 119, 119, 122, 154, 165, 165, 165, 203, 224, 224, 243], "M": [55, 59, 65, 65, 74, 99, 100, 100, 101, 111, 113, 113, 133, 157, 163, 165, 165, 199, 224, 224, 247], "R": [66, 71, 82, 90, 97, 103, 108, 115, 115, 117, 118, 127, 139, 140, 145, 155, 161, 168, 218, 225, 228], "X": [68, 71, 81, 83, 93, 96, 104, 111, 114, 118, 126, 129, 138, 145, 152, 153, 154, 163, 219, 225, 229]}, "dispersion_cm-1": {"(ζ, 0, 0)": {"ζ = 0": [0, 0, 0, 78, 78, 81, 81, 99, 114, 126, 126, 142, 151, 151, 152, 152, 175, 175, 226, 226, 227], "ζ = 1/8*": [22, 25, 41, 79, 82, 83, 83, 99, 113, 125, 126, 133, 150, 150, 151, 163, 172, 173, 226, 226, 226], "ζ = 1/4*": [42, 47, 73, 81, 89, 94, 94, 98, 115, 119, 121, 128, 145, 145, 152, 163, 166, 170, 223, 226, 227], "ζ = 3/8*": [57, 66, 78, 86, 91, 99, 104, 107, 114, 116, 120, 134, 137, 139, 154, 156, 157, 168, 221, 225, 228], "ζ = 1/2": [68, 71, 81, 83, 93, 96, 104, 111, 114, 118, 126, 129, 138, 145, 152, 153, 154, 163, 219, 225, 229]}, "(ζ, ζ, 0)": {"ζ = 0": [0, 0, 0, 78, 78, 81, 81, 99, 114, 126, 126, 142, 151, 151, 152, 152, 175, 175, 226, 226, 227], "ζ = 1/8*": [23, 31, 62, 77, 83, 88, 88, 101, 113, 124, 125, 129, 141, 150, 162, 163, 165, 173, 223, 226, 229], "ζ = 1/4": [42, 58, 75, 86, 87, 91, 111, 112, 113, 113, 118, 121, 139, 144, 149, 163, 167, 175, 219, 232, 232], "ζ = 3/8*": [53, 68, 72, 75, 77, 99, 101, 103, 107, 110, 113, 113, 146, 151, 156, 159, 165, 190, 222, 229, 242], "ζ = 1/2": [55, 59, 65, 65, 74, 99, 100, 100, 101, 111, 113, 113, 133, 157, 163, 165, 165, 199, 224, 224, 247]}, "(0, 0, ζ)": {"ζ = 0": [0, 0, 0, 78, 78, 81, 81, 99, 114, 126, 126, 142, 151, 151, 152, 152, 175, 175, 226, 226, 227], "ζ = 1/8*": [13, 13, 25, 72, 72, 86, 86, 100, 113, 127, 127, 142, 142, 150, 150, 161, 176, 176, 226, 226, 227], "ζ = 1/4*": [25, 25, 49, 65, 65, 92, 92, 102, 112, 128, 128, 129, 142, 145, 145, 166, 180, 180, 225, 225, 229], "ζ = 3/8*": [35, 35, 58, 58, 71, 96, 96, 101, 111, 117, 131, 131, 141, 141, 142, 170, 182, 182, 224, 224, 232], "ζ = 1/2": [41, 41, 53, 53, 87, 92, 97, 97, 111, 113, 134, 134, 137, 137, 141, 171, 184, 184, 224, 224, 232]}}, "density_of_states": {"bin_width_cm-1": 20, "percent_of_modes": [0, 1, 5, 12, 13, 18, 13, 14, 10, 1, 1, 12, 0]}, "mean_frequency_cm-1": 131, "mean_frequency_by_element_cm-1": {"Pd": 127, "Tl": 91, "As": 188}, "debye_temperature_of_the_mean_frequency_K": 251, "widest_gap_cm-1": 15, "branch_groups": [{"branches": 18, "range_cm-1": [0, 203], "kinetic_energy_percent": {"Pd": 78, "Tl": 17}}, {"branches": 3, "range_cm-1": [218, 247], "kinetic_energy_percent": {"As": 65, "Pd": 35}}], "zero_point_energy_meV_per_atom": 24.3, "vibrational_free_energy_meV_per_atom": {"50 K": 24, "100 K": 18, "200 K": -5, "298 K": -41, "600 K": -193, "1000 K": -454}, "vibrational_entropy_J_per_K_mol_atoms": {"50 K": 5.0, "100 K": 15.0, "200 K": 29.6, "298 K": 39.0, "600 K": 56.1, "1000 K": 68.8}, "isochoric_heat_capacity_J_per_K_mol_atoms": {"50 K": 10.0, "100 K": 18.5, "200 K": 23.0, "298 K": 24.0, "600 K": 24.7, "1000 K": 24.9}, "isochoric_specific_heat_at_298_K_J_per_g_K": 0.207, "mean_on_site_force_constant_N_per_m": {"Pd": 113, "Tl": 114, "As": 170}, "rms_displacement_along_one_axis_at_298_K_Å": {"Pd": 0.084, "Tl": 0.082, "As": 0.075}, "rms_displacement_along_one_axis_at_0_K_Å": {"Pd": 0.038, "Tl": 0.032, "As": 0.038}, "rms_displacement_by_axis_at_298_K_Å": {"Pd": {"c": 0.082, "perpendicular to c": 0.085}, "Tl": {"c": 0.083, "perpendicular to c": 0.082}, "As": {"c": 0.077, "perpendicular to c": 0.073}}}, "ground_state": {"method": "r²SCAN", "program": "dft", "energy_above_hull_meV_per_atom": 0, "magnetic_order": "none"}, "notes_on_the_results": {"notes": ["The zone's boundary is listed only where a wave doubles the cell. The softest mode there has 52% of its kinetic energy on Pd and 48% on Tl, and moves the atoms mostly perpendicular to c. Tl moves furthest."]}, "run_times": {"this_property": ["r²SCAN single point (7 atoms, 864 k-points): 42 s on 4 vCPUs (Intel Xeon).", "r²SCAN single point, 30 runs: from 27 s (7 atoms, 864 k-points) to 4.1 min (28 atoms, 216 k-points) on 16 vCPUs, summing to 38 min.", "phonopy, phonon spectrum and thermal properties from given force constants (7 atoms): 2 s on 4 vCPUs (Intel Xeon).", "phonopy, phonon density of states from given force constants (7 atoms): 2 s on 4 vCPUs (Intel Xeon).", "phonopy, phonon dispersion from given force constants (7 atoms): 1 s on 4 vCPUs (Intel Xeon).", "Together these used 10 vCPU-hours."]}}